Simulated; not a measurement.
{"fragment": "BHBr", "formula": "BHBr", "face": "Mo(321)", "about": "Part of a network of reactions for the thermal atomic layer deposition of Mo on itself. The slab was cut from the crystal at rev-vdW-DF2's lattice (a = 3.149 Å), and is 8.2 Å thick, with its lowest 45% of atoms held. It has narrow (110) terraces, between close-packed steps. In rev-vdW-DF2's tests of this slab with Cl, CO and an adatom, a finer k-mesh than the energies' moved an energy of adsorption by up to 0.02 eV (0.9%), a wider cell (where the site was the same) by 0.010 eV (0.5%), and more held layers by 0.007 eV (0.4%), where the percentages are of those energies' mean size.", "method": "Plane-wave PAW DFT. rev-vdW-DF2 made the structures and vibrations, from starts that learned potentials proposed, and r²SCAN+rVV10, optB88-vdW and RPBE are single points on those structures. optB88-vdW is close kin to rev-vdW-DF2, so their agreement shows little, and RPBE has no dispersion, so it binds large fragments too weakly. A star marks what is adsorbed. Each fragment is alone in its cell on a clean face, where a film that grows is crowded and rough. Energies are electronic, with no zero-point energy unless they say so. The slab is Mo66, with its lowest 30 atoms held, in a cell of 1.11 nm² by 22.5 Å, with a dipole correction. Its k-mesh is 2×2 shifted for structures and 3×3 for energies, which are extrapolated from a Gaussian smearing of 0.2 eV. Each energy had a search for lower electronic states. rev-vdW-DF2's also tested for a magnet, and the other methods have spin only where it found one. Free molecules and solids were relaxed in rev-vdW-DF2 too, in cells and meshes of their own, and each method has one cutoff for them and the slab. Atoms count as bonded within 1.22 times the sum of their covalent radii plus 0.1 Å, and hollows of different stacking aren't told apart. Wavenumbers are with the slab held still, so by the reduced mass the stretch of a bond to one of its atoms is too low, by up to about half where that atom is much the lighter.", "search": "The learned potential PET-MAD relaxed 40 starts, which were made by docking it at random sites. It then tried 16 changes to the lowest. Another learned potential relaxed 96 more starts. DFT relaxed 5 of the proposed structures.", "known_errors": ["Against 9 binding energies of H, O and small molecules on Ru, Rh and Ir, derived from measurements, the mean absolute error was 0.33 eV (29% of the mean size) in rev-vdW-DF2, 0.49 (43%) in r²SCAN+rVV10, 0.33 (29%) in optB88-vdW and 0.29 (25%) in RPBE. In rev-vdW-DF2, all of them were too strong. RPBE's error is mostly that of NH₃ and two alkanes, which it binds too weakly or not at all. In rev-vdW-DF2, 7 differences between them of over 0.2 eV (0.61 on average) were 25% off, and 100% had the right sign. So rev-vdW-DF2 missed our pass mark (0.2 eV and 25%, with differences under 50% off and 85% right in sign). Trends between faces are barely tested. No measured case had a halogen, a precursor or a large ligand, or was on Mo or a compound.", "A random 75 early fragments were searched again, about three times as hard and from another seed. In rev-vdW-DF2 that found a state over 0.1 eV lower (3% of a mean formation energy) in 6 of them, by at most 0.8 eV. The larger ones among them had had about 50 to 65 starts on PET-MAD, where later ones have 112."], "first_starts_that_became_something_else_on_PET-MAD": {"BH* + Br*": 33}, "formation_energy_eV": {"reaction": "BH3(g) + HBr(g) → BHBr* + 1.5 H2(g)", "rev-vdW-DF2": -2.97, "r²SCAN+rVV10": -3.14, "optB88-vdW": -2.83, "RPBE": -2.12, "range": "1.02 eV, 37% of their mean size (0.31 eV without RPBE)", "signs": "agree"}, "in_rev-vdW-DF2": {"bonded": "B to 3 Mo; H to 1 Mo; Br to 2 Mo", "bonds_to_the_slab_Å": {"B1–Mo(s)": [2.17, 2.31, 2.6], "H2–Mo(s)": [2.06], "Br3–Mo(s)": [2.77, 3.16]}, "own_bonds_Å": {"B1–H2": 1.26, "B1–Br3": 2.1}, "bader_charge_e": -0.82, "bader_charges_e": {"B1": 0.23, "H2": -0.55, "Br3": -0.5}, "work_function_eV": {"clean": 4.45, "with_it": 4.38}, "d_band_centre_of_the_bonded_atoms_when_clean_eV": -0.2, "largest_move_of_a_slab_atom_Å": 0.13, "wavenumbers_cm-1": "32 60 101 211 391 523 648 943 2065", "poses_and_their_eV_above_it_on_the_structures_mesh": [["B to 4 Mo; H to 1 Mo; Br to 1 Mo", 0.0], ["B to 3 Mo; H to 1 Mo; Br to 2 Mo", 0.0], ["B to 4 Mo; H to 1 Mo; Br to 1 Mo", 0.05]], "structure_Å": "B1 0.00 0.00 0.49; H2 -0.16 1.08 1.13; Br3 1.32 -1.17 1.65; Mo(s) -0.58 -0.50 -1.54; Mo(s) 0.36 1.98 -0.65; Mo(s) 2.34 0.04 -0.63; Mo(s) -0.54 -3.13 0.01"}, "doubts": ["Some of these results are doubtful; see the notes after them."], "notes_on_the_results": {"doubts": ["In DFT 1 of its 5 starts didn't stay whole, and the lowest of those became BH* + Br*, so this minimum may be a high and short-lived one, whose energy is no guide to how strongly the face binds it."]}, "run_times": ["a search for a fragment's poses with the learned potential PET-MAD (69 atoms): 146 s on 16 vCPUs (AMD EPYC).", "relaxations with a learned potential, and not DFT (69 atoms): 9 s on one shared H100.", "rev-vdW-DF2 relaxation of a slab, 6 runs (66 to 69 atoms): 29 to 403 s each on 16 vCPUs (AMD EPYC, Intel Xeon).", "rev-vdW-DF2 single point on a slab, with a search for lower electronic states, 4 runs (66 to 69 atoms): 15 to 1,220 s each on 16 vCPUs (AMD EPYC, Intel Xeon).", "r²SCAN+rVV10 single point on a slab, with a search for lower electronic states, 2 runs (66 to 69 atoms): 109 to 132 s each on 16 vCPUs (AMD EPYC).", "optB88-vdW single point on a slab, with a search for lower electronic states, 2 runs (66 to 69 atoms): 31 to 67 s each on 16 vCPUs (AMD EPYC).", "RPBE single point on a slab, with a search for lower electronic states, 2 runs (66 to 69 atoms): 29 to 78 s each on 16 vCPUs (AMD EPYC).", "rev-vdW-DF2 force constants of an adsorbate by finite differences in the DFT code (69 atoms): 261 s on 16 vCPUs (AMD EPYC)."]}